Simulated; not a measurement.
{"formula": "Ca3Ni2Ge4", "space_group": "C2/m", "property": "orbital make-up of the electronic states", "method": {"name": "r²SCAN, with Löwdin's projections of the states", "program": "our DFT code", "known_error": "In our tests on 61 crystals, our DFT code and VASP agreed within 0.05 eV on a centre and 1 point on a share nine times in ten, but another choice of orbitals often changes a share by 10 to 60% of itself, and typically moves a centre by 0.1 eV, or by 0.3 for an early metal's d and 0.7 for a metal's p."}, "notes": ["Our DFT code projects the states on free atoms' orbitals, made orthogonal by Löwdin's method, and our own script averages over energy, so counts and shares are approximate.", "A shell's centre is the mean energy of the middle 80% of its filled states, over all its element's atoms, and its marks are the means around their 10% and 90% points. Its count includes its share of the bonds, so a formally empty shell has one too.", "Energies are from the Fermi level, and states are counted down to −12 eV, or −17 for Ge 4s and Ge 4p. A shell may have gaps between its marks, so its centre is a mean and needn't be a level. Weight in a distant band can pull a mark far out, and the centre too.", "Densities of states are of both spins, and are converged to about 5%, except beside narrow peaks and in dips. Those at the Fermi level are averaged over about 0.1 eV, so beside a steep edge they take in its tail.", "The rest of the states lies in shells that aren't named, such as most elements' outer s, or in no orbital, as between the atoms. Most metals' empty p shells aren't projected on, so their neighbours' counts and shares take in part of that weight.", "The empty d shell of Ca is projected on for the shares, and not for the counts.", "The d shell of Ca is wide enough to take in part of the neighbours' states, so its weight at the Fermi level can be too high."], "structure": {"cell": {"a": 10.733, "b": 4.202, "c": 8.159, "beta": 106.17}, "sites": [["Ca", "2a", 0, 0, 0], ["Ca", "4i", 0.3856, 0, 0.3101], ["Ni", "4i", 0.3148, 0, 0.6497], ["Ge", "4i", 0.1151, 0, 0.4122], ["Ge", "4i", 0.2829, 0, 0.9227]], "relaxed_in": "r²SCAN", "starting_structure": "a calculated one from the Alexandria database"}, "values": {"filled_shells": {"Ni 3d": {"electrons_per_atom": 8.9, "centre_eV": -2.02, "lower_mark_eV": -3.2, "upper_mark_eV": -0.9}, "Ge 4s": {"electrons_per_atom": 1.6, "centre_eV": -8.62, "lower_mark_eV": -10.4, "upper_mark_eV": -4.4}, "Ge 4p": {"electrons_per_atom": 3.4, "centre_eV": -2.69, "lower_mark_eV": -5.4, "upper_mark_eV": -0.6}}, "states_at_the_fermi_level_per_eV_per_atom": 0.48, "mean_states_per_eV_per_atom_in_ranges_from_the_fermi_level": {"−1.5 to 0 eV": 0.66, "−0.3 to 0 eV": 0.55, "0 to 0.3 eV": 0.35, "0 to 1.5 eV": 0.4}, "shares_at_the_fermi_level_percent": {"Ge 4p": 39, "Ni 3d": 29, "Ca 3d": 23, "Ge 4s": 4, "the rest": 6}, "states_at_the_fermi_level_per_eV_per_atom_of_its_element": {"Ca 3d": 0.33, "Ni 3d": 0.62, "Ge 4s": 0.042, "Ge 4p": 0.42}}, "ground_state": {"method": "r²SCAN", "program": "our DFT code", "energy_above_hull_meV_per_atom": 40, "magnetic_order": "none"}, "notes_on_the_results": {"notes": ["Within 1.5 eV of the Fermi level the density of states, per eV and atom and averaged over about 0.1 eV, is highest (1.16) at −1.35 eV. Within 1.5 eV of the Fermi level it is lowest (0.29) at the upper end of that range."]}, "run_times": {"this_property": ["Our DFT code, r²SCAN single point with density of states, 2 runs (9 atoms, 405 k-points, 2,601-point k-mesh for the density of states): 42 to 52 s each on 16 vCPUs (AMD EPYC).", "Of these, the runs added for the analysis of the shells (methods run: r²SCAN) used 11 vCPU-minutes.", "Of these, the runs added for the analysis of the Fermi level (methods run: r²SCAN) used 14 vCPU-minutes.", "A calculation may also rest on runs that weren't added for it."]}}